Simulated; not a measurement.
{"material": "amorphous SiO₂/largely crystalline HfO₂ with an oxide layer of 50% Ga and 50% V", "family": "dipole layers between amorphous silica and largely crystalline hafnia", "design": {"dopant": "V", "codopant": "Ga", "share": 50}, "added_cations_1e14_per_cm2": {"Ga": 3.63, "V": 3.63}, "method": "Learned potentials made this structure. NEP89 quenched the two films, and PET-MAD relaxed them, and then, with every mass set to 25 u, melted the middle of the stack at 5000 K, held it at 3200 K for 4.5 ps, cooled it to 1400 K in 9 ps and then to 100 K, and relaxed it. r²SCAN at 500 eV (PAW, Γ point, dipole correction) then relaxed it for up to 12 steps, towards 0.12 eV/Å. Atoms tagged 0 stayed where the potentials put them, and those tagged 2 moved as one body. The undoped stacks' and crystalline oxides' values were calculated beforehand in the DFT code, with the same PAW files. A threshold shift is the vacuum step of a blank, which is the same stack with a layer of HfO₂, less this stack's.", "check_against_measurements": "This method missed its check: for six elements, differences between mean shifts were 0.32 V off, where 0.25 was allowed and predicting no change gives 0.44. That supports a large change's direction, and not its size. The other quantities are unchecked. No measured shift was compared for Ga. No measured shift was compared for V.", "limits": "There is no silicon channel, gate metal or fixed charge, and the layer was put at the interface by hand. The potentials have no explicit long-range electrostatics. PET-MAD's energies favour large dipoles more than r²SCAN's do, so it probably exaggerates differences between layers. The slab's free faces can set its gap. The melt's height is fixed by an assumed volume for each oxide, which the added thickness mostly repeats.", "note": "This is one small glass. Its step scatters from glass to glass by 0.6 to 1.2 V, depending on the layer, so only the mean of many is a prediction. A state's shares are as the DFT code divides it among the atoms, and another division would give other shares.", "zero_of_the_shifts": "The blank only adds HfO₂ to HfO₂, which should shift nothing, yet its vacuum step lies 0.26 ± 0.05 V from that of the stack with no layer, for an unknown cause. So the zero of these shifts is unsure by about that much, and those from the blank were mostly more negative than the measured ones. This layer's mean shift is negative from the blank and positive from the stack with no layer, so the calculation doesn't show which way it moves a threshold.", "threshold_shift_of_all_cells_V": {"mean": -0.063, "standard_error": 0.073, "cells": 124, "mean_from_the_stack_with_no_layer": 0.216}, "r2SCAN": {"vacuum_step_hafnia_less_silica_eV": -2.01, "slab_gap_eV": 2.248, "highest_filled_state_shares": {"Si": 0.0, "O": 0.94, "Hf": 0.06, "Ga": 0.0, "V": 0.0}, "lowest_empty_state_shares": {"Si": 0.0, "O": 0.27, "Hf": 0.03, "Ga": 0.0, "V": 0.7}, "threshold_shift_V": 0.178, "largest_force_left_eV_per_angstrom": 0.08, "dopants": {"Ga": {"effective_coordination_number": 3.89, "oxygen_bond_angstrom": 1.844, "share_of_its_oxygens_on_Si": 0.27, "share_of_its_oxygens_on_Hf": 0.73}, "V": {"effective_coordination_number": 3.94, "oxygen_bond_angstrom": 1.734, "share_of_its_oxygens_on_Si": 0.0, "share_of_its_oxygens_on_Hf": 0.89}}, "Si_O_Si_bridges": 45, "oxygens_on_one_Si": 6, "O_O_bonds": 0}, "structure_from_the_learned_potentials": {"cell_angstrom": [10.5, 10.5, 30.0], "elements": "Si O O O O Si O Si O O O O O O O O Si O O O O Si Si O Si Si Si Si O O O O O O O O O Si O O O Si Si O O O Si O Si Si Si Si O O Si O O O O O O O Si Si O O Si Si O Si O O Hf O O O Hf O O Hf O Hf Hf Hf O O O Hf Hf Hf O O O O O O O O O O O Hf O Hf Hf O O O Hf Hf O Hf O Hf O O O O O Hf Hf O O O O O Hf O O O O Hf Hf O Hf O O O O O O O Hf Hf O O O O Ga V V O O O O O O Ga V O O Ga O V O O Ga O", "tags": "111110011001101000000000011101110111111111001001100110110110101100000001212111111121211212121212122122221121111111212222212221112212211122221222111111111111111111111111", "positions_angstrom": [[1.475, 9.372, 11.704], [5.957, 3.6, 11.603], [8.057, 9.71, 13.249], [2.011, 7.815, 11.689], [3.934, 0.189, 10.489], [8.188, 0.898, 7.144], [1.486, 5.811, 5.495], [3.38, 0.955, 11.776], [0.068, 6.134, 12.396], [5.612, 6.841, 7.492], [10.018, 4.666, 8.755], [8.286, 3.197, 10.334], [8.685, 6.307, 14.278], [2.063, 1.444, 8.115], [8.782, 9.548, 10.585], [3.98, 1.221, 6.167], [5.26, 0.381, 6.737], [0.76, 6.857, 7.811], [5.217, 0.581, 8.338], [10.128, 4.132, 6.248], [8.543, 2.496, 7.471], [6.962, 6.324, 8.29], [1.515, 7.2, 6.404], [6.756, 0.891, 6.332], [4.861, 9.972, 9.446], [1.481, 6.271, 11.62], [9.63, 2.488, 10.967], [8.433, 2.127, 13.794], [9.312, 0.175, 6.17], [2.604, 2.331, 11.344], [8.059, 5.086, 12.0], [2.369, 5.009, 12.165], [3.102, 7.544, 6.618], [0.035, 9.292, 12.448], [4.68, 1.371, 12.607], [2.451, 10.367, 12.558], [6.23, 9.391, 10.083], [3.116, 3.207, 14.735], [1.399, 10.131, 10.261], [10.348, 1.62, 9.764], [6.704, 5.384, 9.669], [5.511, 2.721, 12.919], [1.259, 4.335, 6.209], [4.125, 8.691, 8.753], [1.446, 5.902, 10.055], [7.865, 5.227, 7.425], [2.407, 1.551, 6.485], [8.478, 7.542, 11.97], [8.978, 6.21, 12.686], [0.943, 5.465, 8.632], [9.067, 4.085, 7.504], [7.706, 9.192, 9.444], [6.815, 2.139, 13.665], [0.387, 9.993, 8.034], [8.964, 9.066, 12.098], [8.773, 1.128, 15.097], [1.448, 0.438, 5.789], [9.134, 1.729, 12.355], [4.509, 3.539, 13.92], [7.754, 7.709, 8.723], [0.289, 3.496, 11.517], [8.077, 10.421, 8.489], [7.215, 4.347, 10.847], [1.775, 3.48, 12.167], [0.643, 8.482, 5.852], [5.111, 9.277, 6.413], [0.287, 9.986, 6.411], [4.492, 8.036, 7.296], [2.027, 2.975, 5.751], [0.948, 0.635, 9.036], [1.867, 4.512, 7.712], [1.855, 3.022, 13.722], [8.583, 9.776, 22.966], [1.0, 2.891, 20.557], [4.702, 9.77, 24.452], [6.71, 4.613, 18.83], [2.493, 2.735, 19.188], [9.431, 9.813, 20.748], [8.799, 3.629, 14.221], [8.323, 4.936, 15.62], [8.9, 6.328, 20.402], [5.406, 7.899, 20.566], [0.748, 1.015, 24.063], [5.867, 8.939, 17.486], [7.468, 1.028, 22.683], [9.57, 4.156, 18.768], [6.835, 7.74, 18.908], [6.0, 1.022, 24.077], [10.298, 8.014, 20.305], [3.34, 6.261, 22.972], [3.671, 9.955, 20.763], [1.893, 9.763, 24.491], [8.199, 3.121, 16.773], [4.702, 6.264, 24.454], [6.2, 2.542, 20.551], [1.895, 6.26, 24.491], [4.164, 9.88, 16.993], [7.148, 6.276, 24.505], [1.898, 2.761, 24.49], [3.736, 6.254, 20.728], [4.752, 4.52, 22.489], [0.75, 8.013, 24.068], [4.748, 1.018, 22.491], [0.75, 4.513, 24.066], [7.606, 1.165, 17.183], [6.325, 9.624, 20.919], [4.705, 2.772, 24.446], [1.833, 4.724, 18.64], [10.448, 4.523, 20.51], [2.797, 9.9, 18.842], [4.301, 3.869, 18.611], [5.356, 0.755, 20.414], [2.872, 4.448, 15.753], [2.639, 6.59, 19.122], [9.995, 1.027, 22.479], [3.587, 2.922, 20.871], [10.0, 8.021, 22.484], [4.753, 8.012, 22.494], [9.953, 9.776, 24.437], [5.999, 4.523, 24.079], [8.586, 6.276, 22.972], [6.315, 6.092, 20.688], [7.47, 8.024, 22.686], [7.148, 2.774, 24.499], [7.145, 9.774, 24.496], [1.435, 9.587, 17.228], [5.26, 4.234, 20.438], [9.748, 8.34, 18.372], [2.222, 1.013, 22.675], [9.954, 6.271, 24.445], [9.003, 2.822, 20.918], [8.584, 2.777, 22.968], [3.338, 9.764, 22.974], [1.228, 6.862, 17.118], [10.1, 1.21, 20.332], [3.863, 1.241, 18.691], [9.997, 4.524, 22.483], [2.226, 8.011, 22.682], [7.47, 4.53, 22.688], [2.222, 4.512, 22.677], [4.271, 8.245, 18.908], [9.956, 2.772, 24.439], [6.001, 8.02, 24.081], [3.338, 2.764, 22.968], [6.136, 4.926, 15.95], [1.424, 0.745, 19.491], [6.413, 0.233, 18.538], [0.993, 2.571, 17.557], [1.506, 5.033, 16.763], [4.767, 6.285, 15.892], [0.313, 8.37, 17.019], [5.845, 2.155, 16.773], [5.9, 7.589, 16.065], [10.278, 4.5, 16.311], [3.198, 1.849, 15.593], [0.95, 6.253, 20.512], [3.828, 6.294, 17.361], [8.588, 9.756, 14.936], [9.888, 3.105, 17.524], [9.234, 1.437, 18.377], [3.99, 6.618, 14.555], [4.284, 1.179, 16.8], [8.254, 6.075, 17.545], [7.602, 6.153, 19.087], [1.672, 8.362, 19.595], [9.931, 8.702, 15.601], [5.703, 3.887, 17.41], [7.358, 9.835, 16.333]]}, "structure_after_r2SCAN": {"cell_angstrom": [10.5, 10.5, 30.0], "elements": "Si O O O O Si O Si O O O O O O O O Si O O O O Si Si O Si Si Si Si O O O O O O O O O Si O O O Si Si O O O Si O Si Si Si Si O O Si O O O O O O O Si Si O O Si Si O Si O O Hf O O O Hf O O Hf O Hf Hf Hf O O O Hf Hf Hf O O O O O O O O O O O Hf O Hf Hf O O O Hf Hf O Hf O Hf O O O O O Hf Hf O O O O O Hf O O O O Hf Hf O Hf O O O O O O O Hf Hf O O O O Ga V V O O O O O O Ga V O O Ga O V O O Ga O", "tags": "111110011001101000000000011101110111111111001001100110110110101100000001212111111121211212121212122122221121111111212222212221112212211122221222111111111111111111111111", "positions_angstrom": [[1.604, 9.425, 11.685], [6.112, 3.591, 11.571], [8.274, 9.724, 13.34], [2.128, 7.864, 11.645], [4.018, 0.225, 10.532], [8.188, 0.898, 7.144], [1.486, 5.811, 5.495], [3.564, 0.994, 11.851], [0.193, 6.163, 12.342], [5.612, 6.841, 7.492], [10.018, 4.666, 8.755], [8.459, 3.287, 10.385], [8.93, 6.484, 14.244], [2.063, 1.444, 8.115], [8.767, 9.64, 10.602], [3.98, 1.221, 6.167], [5.26, 0.381, 6.737], [0.76, 6.857, 7.811], [5.217, 0.581, 8.338], [10.128, 4.132, 6.248], [8.543, 2.496, 7.471], [6.962, 6.324, 8.29], [1.515, 7.2, 6.404], [6.756, 0.891, 6.332], [4.861, 9.972, 9.446], [1.606, 6.315, 11.576], [9.794, 2.557, 10.99], [8.69, 2.288, 13.797], [9.312, 0.175, 6.17], [2.834, 2.401, 11.46], [8.138, 5.168, 12.04], [2.523, 5.097, 12.164], [3.102, 7.544, 6.618], [0.153, 9.36, 12.403], [4.902, 1.379, 12.663], [2.577, 10.407, 12.571], [6.231, 9.378, 10.076], [3.424, 3.36, 14.762], [1.487, 10.167, 10.244], [10.41, 1.653, 9.775], [6.775, 5.404, 9.688], [5.732, 2.755, 12.918], [1.259, 4.335, 6.209], [4.125, 8.691, 8.753], [1.524, 5.892, 10.031], [7.865, 5.227, 7.425], [2.407, 1.551, 6.485], [8.619, 7.603, 11.891], [9.112, 6.293, 12.646], [0.943, 5.465, 8.632], [9.067, 4.085, 7.504], [7.714, 9.198, 9.454], [7.068, 2.286, 13.696], [0.387, 9.993, 8.034], [9.075, 9.129, 12.084], [9.119, 1.3, 15.068], [1.448, 0.438, 5.789], [9.324, 1.788, 12.37], [4.763, 3.655, 13.866], [7.754, 7.709, 8.723], [0.502, 3.505, 11.551], [8.077, 10.421, 8.489], [7.344, 4.402, 10.862], [1.977, 3.554, 12.234], [0.643, 8.482, 5.852], [5.111, 9.277, 6.413], [0.287, 9.986, 6.411], [4.492, 8.036, 7.296], [2.027, 2.975, 5.751], [0.948, 0.635, 9.036], [1.867, 4.512, 7.712], [2.103, 3.166, 13.816], [9.389, 10.09, 22.968], [1.724, 3.175, 20.619], [5.509, 10.083, 24.454], [7.317, 4.949, 18.772], [3.17, 3.017, 19.219], [10.134, 10.122, 20.793], [9.136, 3.774, 14.205], [8.823, 5.114, 15.616], [9.61, 6.647, 20.344], [6.107, 8.201, 20.537], [1.555, 1.328, 24.065], [6.443, 9.166, 17.437], [8.274, 1.341, 22.684], [10.168, 4.44, 18.784], [7.485, 8.02, 18.857], [6.806, 1.336, 24.078], [10.972, 8.316, 20.304], [4.146, 6.574, 22.974], [4.398, 10.242, 20.742], [2.7, 10.076, 24.492], [8.753, 3.344, 16.825], [5.509, 6.578, 24.455], [6.933, 2.841, 20.48], [2.701, 6.573, 24.492], [4.749, 10.144, 16.982], [7.954, 6.59, 24.506], [2.704, 3.075, 24.491], [4.453, 6.551, 20.736], [5.559, 4.833, 22.49], [1.557, 8.326, 24.069], [5.555, 1.331, 22.493], [1.556, 4.826, 24.068], [8.208, 1.376, 17.188], [7.034, 9.922, 20.889], [5.512, 3.085, 24.447], [2.401, 5.005, 18.725], [11.182, 4.816, 20.471], [3.462, 10.178, 18.816], [4.928, 4.159, 18.616], [6.054, 1.051, 20.375], [3.28, 4.613, 15.774], [3.29, 6.878, 19.167], [10.802, 1.34, 22.481], [4.335, 3.2, 20.87], [10.806, 8.335, 22.485], [5.559, 8.326, 22.496], [10.759, 10.09, 24.439], [6.806, 4.836, 24.08], [9.392, 6.589, 22.973], [7.045, 6.396, 20.683], [8.277, 8.338, 22.688], [7.955, 3.087, 24.5], [7.952, 10.087, 24.497], [2.057, 9.853, 17.228], [5.98, 4.531, 20.417], [10.372, 8.707, 18.39], [3.028, 1.326, 22.677], [10.76, 6.584, 24.446], [9.749, 3.135, 20.917], [9.39, 3.09, 22.969], [4.145, 10.077, 22.975], [1.735, 7.115, 17.176], [10.799, 1.506, 20.328], [4.511, 1.527, 18.664], [10.804, 4.838, 22.484], [3.032, 8.325, 22.684], [8.276, 4.843, 22.689], [3.028, 4.826, 22.678], [4.902, 8.488, 18.895], [10.762, 3.086, 24.441], [6.808, 8.333, 24.082], [4.144, 3.078, 22.97], [6.658, 5.138, 15.934], [2.11, 1.045, 19.488], [6.991, 0.474, 18.519], [1.584, 2.871, 17.62], [2.013, 5.308, 16.827], [5.266, 6.484, 15.869], [0.904, 8.666, 17.017], [6.431, 2.371, 16.736], [6.36, 7.813, 16.028], [10.805, 4.721, 16.286], [3.623, 2.014, 15.626], [1.644, 6.58, 20.569], [4.323, 6.509, 17.337], [9.072, 9.904, 14.909], [10.47, 3.364, 17.561], [9.848, 1.694, 18.393], [4.435, 6.77, 14.561], [4.853, 1.438, 16.747], [8.898, 6.357, 17.499], [8.274, 6.454, 19.048], [2.336, 8.666, 19.596], [10.505, 8.975, 15.597], [6.314, 4.099, 17.404], [7.975, 9.996, 16.402]]}, "run_times": ["melt and quench of 2 cells with the learned potential PET-MAD, 64 runs (168 atoms): 2,579 to 6,578 s each on 4 vCPUs (AMD EPYC, Intel Xeon).", "r²SCAN relaxation, 128 runs (168 atoms): 126 to 1,663 s each on 16 vCPUs (AMD EPYC, Intel Xeon).", "HSE06 single point, 4 runs (168 atoms): 616 to 1,709 s each on 16 vCPUs (AMD EPYC, Intel Xeon)."]}